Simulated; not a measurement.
{"property": "adsorption energy beyond DFT", "adsorbate": "AlMe3", "adsorbate_name": "trimethylaluminium", "adsorbate_formula": "C3H9Al", "surface": "Mo(110), with half a layer of O in threefold hollows (2×1)", "series": ["Adsorption of the methylaluminium chlorides on Mo(110), with half a layer of O in threefold hollows (2×1), changing the number of Cl", "Adsorption of compounds of Al on Mo(110), with half a layer of O in threefold hollows (2×1), changing the ligands", "Adsorption of the compounds MMe3 on Mo(110), with half a layer of O in threefold hollows (2×1), changing the central atom M", "Adsorption of AlMe3 on metals with adsorbed O, changing the metal, with its usual cover of O", "Adsorption of AlMe3 on the metals, nitrides and oxides that meet in selective deposition, changing the surface"], "definition": "The energy of the slab with one adsorbate, less those of the relaxed clean slab and the free adsorbate, so that a negative one means binding. It has no zero-point, thermal or spin–orbit term.", "slab": "The slab was cut from the bulk crystal, with 4 atomic layers. The lowest 2 are held at the bulk's places. Its cell has 64 Mo and 8 O, and one adsorbate on one side, which is 0.89 per nm².", "structures": "A value beyond DFT is from single points on r²SCAN+rVV10's lattice and structures, and not at its own minimum. The structure with the adsorbate is the lowest found in which it stays whole, from poses that learned potentials proposed. Its Al is bonded to 1 O of the surface; 1 of its C is bonded to 1 Mo of the surface.", "methods": {"RPA": "Exact exchange and the RPA's correlation on PBEsol's orbitals, with PAW, cutoffs of 570 eV for the orbitals and 200 eV for the response, and the DFT code's own corrections for that cutoff and for the mesh. It takes the whole slab, without spin, in a cell 24 Å high, with a shifted 2×2 mesh, and the free adsorbate in a box. The slab has Fermi–Dirac smearing of 0.1 eV.", "the functionals": "Plane-wave PAW DFT, with a dipole correction and Gaussian smearing of 0.2 eV, extrapolated to none. r²SCAN+rVV10 relaxed the slabs at a cutoff of 570 eV with a Γ-centred 3×3 mesh. rev-vdW-DF2 and vdW-DF2 each relaxed the lowest structure and its references again, with no search of its own (so a looser form may be lower in it) and with the slab scaled to its own lattice, at 510 eV (570 for vdW-DF2). The free adsorbate is in a box, at Γ with 0.01 eV of smearing, relaxed from a conformer that the learned potential OrbMol chose. The DFT code's cutoffs are the middle of a smooth edge, and its single points have its search for lower electronic states. The slab's runs have no spin."}, "known_errors": {"beyond DFT": "This sort of face and adsorbate is unchecked against measurements. Against 16 measured energies of NH₃ and small organic molecules on Cu, Ag, Au and Pt, RPA erred by 0.12 eV (18%) on average, and missed our marks for changes between like cases; r²SCAN+rVV10 erred by 0.22 eV (31%) in the same cases. In tests of convergence alone, a finer mesh or a higher response cutoff moved the RPA by 0.01 eV (1%) on average.", "the functionals": "This sort of face wasn't checked against measurements. On others r²SCAN+rVV10 mostly bound small adsorbates too strongly, with mean errors of 23% for atoms, radicals and CO on bare metals, 31% for other molecules there and 41% on bare conducting compounds. Against the RPA on its own structures, on Cu, Ru, Mo and TiN, r²SCAN+rVV10 bound molecules more strongly by 0.42 eV on average (44%, in 38 cases), and atoms and radicals by 0.45 eV (12%, in 17). rev-vdW-DF2 did so by 21% and 13%. In 70 random cases, two searches that were at least as thorough as this one differed by over 0.05 eV in five (by up to 1.2 eV, or about 50%), and in a sixth only one of them found a minimum with the molecule whole. So a lower structure is missed in a few per cent or more. In 25 cases, 1.3 to 2 times the area moved the energy by 0.02 eV on average (1%), and 0.19 at most. On ten metallic faces two more held layers moved CO's and O's energies by 0.06 eV on average (2%), and by 0.13 at most."}, "notes": ["The pattern of O is borrowed from W(110).", "The energies count from a single molecule, but its vapour can be largely dimers or larger clusters, from which it would bind less strongly.", "In r²SCAN+rVV10 the search also met a lower product of a reaction, so the whole adsorbate is at best metastable."], "adsorption_energy_eV": {"RPA": -1.19, "r²SCAN+rVV10": -1.51, "rev-vdW-DF2": -1.26}, "agreement": "All the methods agree on the sign.", "structure": {"about": "In Å, from the slab's nearest atom, with z along the outward normal.", "cell_ang": [[10.891, 0.0, 0.0], [-3.63, 10.268, 0.0], [0.0, 0.0, 29.0]], "adsorbate": ["Al -0.90 0.26 1.59", "C -1.63 -1.49 2.13", "H -2.03 -1.40 3.15", "H -0.83 -2.24 2.17", "H -2.44 -1.90 1.52", "C -2.74 1.35 1.24", "H -3.54 0.69 1.58", "H -3.25 2.26 0.83", "H -2.28 1.86 2.11", "C 0.28 1.26 2.78", "H -0.16 1.43 3.76", "H 1.21 0.70 2.94", "H 0.55 2.24 2.37"], "nearest_atoms_of_the_slab": ["O 0.00 0.00 0.00", "Mo -2.33 1.63 -1.04", "O -5.46 -0.04 -0.11", "O -0.74 2.64 -0.05", "Mo -4.94 1.59 -1.24", "O -4.54 -2.61 -0.11", "O 0.88 -2.58 -0.09", "Mo -3.22 4.29 -1.31", "Mo -1.45 -0.87 -1.33", "O -6.34 2.54 -0.11", "Mo -3.10 -3.54 -1.22", "Mo -4.03 -0.98 -1.23", "O -1.80 5.12 -0.12", "Mo 0.53 1.64 -1.25", "Mo -0.50 -3.43 -1.27", "Mo -5.81 4.17 -1.22", "Mo 1.42 -0.95 -1.20", "O -3.62 -5.16 -0.11"]}, "run_times": ["the RPA on PBEsol's orbitals, in the DFT code, 2 runs (72 to 85 atoms): 219 to 252 s each on one H200.", "the RPA on PBEsol's orbitals, for the free adsorbate, in the DFT code (13 atoms): 27 s on one H100."]}